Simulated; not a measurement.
{"formula": "Zn5Ga7", "space_group": "C2/m", "property": "plasma frequency and Fermi velocity", "method": {"name": "r²SCAN", "program": "The DFT code and BoltzTraP2 26.3.1", "known_error": "In our tests on 28 metals, its plasma frequencies missed the measured ones by 13% in the median and were mostly too high, most of all in the magnets Fe and FeSn, at 1.7 and 2.6 times the measured."}, "notes": ["BoltzTraP2 interpolated the bands from 5581 irreducible k-points. The sums over the Fermi surface are at 300 K, without spin–orbit coupling. The plasma frequency is Drude's, unscreened. All electrons are taken to have one mean free path λ, which isn't calculated. Correlations that make electrons heavier are left out."], "caution": "The crystal's structure or ground state is in some doubt; see the notes after the results.", "values": {"plasma_frequency_eV": 6.94, "rms_fermi_velocity_1e5_m_per_s": 10.2, "resistivity_times_mean_free_path_1e-16_ohm_m2": 11.2, "lowest_plasma_frequency_eV": 5.36, "highest_plasma_frequency_eV": 8.28, "resistivity_times_mean_free_path_along_best_axis_1e-16_ohm_m2": 7.89, "resistivity_times_mean_free_path_along_worst_axis_1e-16_ohm_m2": 17.1}, "structure": {"cell": {"a": 12.637, "b": 2.669, "c": 12.277, "beta": 90.62}, "sites": [["Zn", "2a", 0, 0, 0], ["Zn", "4i", 0.0718, 0, 0.6802], ["Zn", "4i", 0.3156, 0, 0.9198], ["Ga", "2d", 0, 0.5, 0.5], ["Ga", "4i", 0.1206, 0, 0.2559], ["Ga", "4i", 0.2634, 0, 0.4063], ["Ga", "4i", 0.3706, 0, 0.1376]], "relaxed_in": "r²SCAN", "starting_structure": "a calculated one from the Alexandria database"}, "ground_state": {"method": "r²SCAN", "program": "dft", "energy_above_hull_meV_per_atom": 100, "magnetic_order": "none"}, "notes_on_the_results": {"notes": ["The plasma frequency is 8.28 eV along b, 6.89 at 9° from the normal to the ab plane and 5.36 at 9° from a, with a root mean square of 6.94. On their own k-mesh, these sums have 0.31 states per eV and atom at the Fermi level.", "The resistivity times λ is 7.89 × 10⁻¹⁶ Ω m² along b, 12.0 at 11° from the normal to the ab plane and 17.1 at 11° from a, with a harmonic mean of 11.2.", "The remaining notes are on the crystal's structure and ground state.", "The crystal's relaxation moved far from the starting structure."]}, "run_times": {"this_property": ["r²SCAN single point with band energies, 16 runs (12 atoms, 300 k-points): from 10 s (bands at 114 k-points) to 65 s (bands at 320 k-points) on 16 vCPUs, summing to 8.4 min.", "BoltzTraP2, band interpolation and Boltzmann transport, 4 runs (12 atoms): from 18 s (8 bands, 114 irreducible k-points) to 35 s (10 bands, 2,024 irreducible k-points) on 4 vCPUs (AMD EPYC), summing to 1.7 min.", "BoltzTraP2, band interpolation and Boltzmann transport (12 atoms, 10 bands, 5,581 irreducible k-points): 84 s on 32 vCPUs (Intel Xeon).", "Together these used 3.1 vCPU-hours."]}}